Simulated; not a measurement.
{"formula": "Sr2AgIn4Al3", "space_group": "P-4m2", "property": "orbital make-up of the electronic states", "method": {"name": "r²SCAN, with Löwdin's projections of the states", "program": "our DFT code", "known_error": "In our tests on 61 crystals, our DFT code and VASP agreed within 0.05 eV on a centre and 1 point on a share nine times in ten, but another choice of orbitals often changes a share by 10 to 60% of itself, and typically moves a centre by 0.1 eV, or by 0.3 for an early metal's d and 0.7 for a metal's p."}, "notes": ["Our DFT code projects the states on free atoms' orbitals, made orthogonal by Löwdin's method, and our own script averages over energy, so counts and shares are approximate.", "A shell's centre is the mean energy of the middle 80% of its filled states, over all its element's atoms, and its marks are the means around their 10% and 90% points. Its count includes its share of the bonds, so a formally empty shell has one too.", "Energies are from the Fermi level, and states are counted down to −12 eV, or −17 for In 5s, In 5p and Al 3p. A shell may have gaps between its marks, so its centre is a mean and needn't be a level. Weight in a distant band can pull a mark far out, and the centre too.", "Densities of states are of both spins, and are converged to about 5%, except beside narrow peaks and in dips. Those at the Fermi level are averaged over about 0.1 eV, so beside a steep edge they take in its tail.", "The rest of the states lies in shells that aren't named, such as most elements' outer s, or in no orbital, as between the atoms. Most metals' empty p shells aren't projected on, so their neighbours' counts and shares take in part of that weight.", "The empty d shell of Sr is projected on for the shares, and not for the counts.", "The d shell of Sr is wide enough to take in part of the neighbours' states, so its weight at the Fermi level can be too high.", "These states are calculated without spin–orbit coupling, which would split In 5p."], "values": {"filled_shells": {"Ag 4d": {"electrons_per_atom": 9.8, "centre_eV": -5.01, "lower_mark_eV": -5.6, "upper_mark_eV": -4.1}, "In 5s": {"electrons_per_atom": 1.1, "centre_eV": -5.95, "lower_mark_eV": -8.5, "upper_mark_eV": -1.9}, "In 5p": {"electrons_per_atom": 2.4, "centre_eV": -2.77, "lower_mark_eV": -6.7, "upper_mark_eV": -0.6}, "Al 3p": {"electrons_per_atom": 2.4, "centre_eV": -2.92, "lower_mark_eV": -7.0, "upper_mark_eV": -0.7}}, "states_at_the_fermi_level_per_eV_per_atom": 0.28, "mean_states_per_eV_per_atom_in_ranges_from_the_fermi_level": {"−1.5 to 0 eV": 0.42, "−0.3 to 0 eV": 0.34, "0 to 0.3 eV": 0.24, "0 to 1.5 eV": 0.33}, "shares_at_the_fermi_level_percent": {"In 5p": 40, "Al 3p": 23, "Sr 4d": 21, "In 5s": 7, "Ag 4d": 2, "the rest": 8}, "states_at_the_fermi_level_per_eV_per_atom_of_its_element": {"Sr 4d": 0.29, "Ag 4d": 0.055, "In 5s": 0.046, "In 5p": 0.28, "Al 3p": 0.21}}, "structure": {"cell": {"a": 4.619, "c": 11.811}, "sites": [["Sr", "2g", 0, 0.5, 0.2457], ["Ag", "1a", 0, 0, 0], ["In", "1c", 0.5, 0.5, 0.5], ["In", "1d", 0, 0, 0.5], ["In", "2g", 0, 0.5, 0.8669], ["Al", "1b", 0.5, 0.5, 0], ["Al", "2g", 0, 0.5, 0.6394]], "relaxed_in": "r²SCAN", "starting_structure": "a calculated one from the Alexandria database"}, "ground_state": {"method": "r²SCAN", "program": "our DFT code", "energy_above_hull_meV_per_atom": 53, "magnetic_order": "none"}, "notes_on_the_results": {"notes": ["Within 1.5 eV of the Fermi level the density of states, per eV and atom and averaged over about 0.1 eV, is highest (0.66) at +1.25 eV. Within 1.5 eV of the Fermi level it is lowest (0.15) at +0.80 eV."]}, "run_times": {"this_property": ["Our DFT code, r²SCAN single point with density of states, 2 runs (10 atoms, 192 k-points, 1,176-point k-mesh for the density of states): 29 to 30 s each on 16 vCPUs (AMD EPYC).", "Of these, the runs added for the analysis of the shells (methods run: r²SCAN) used 7.7 vCPU-minutes.", "Of these, the runs added for the analysis of the Fermi level (methods run: r²SCAN) used 8.0 vCPU-minutes.", "A calculation may also rest on runs that weren't added for it."]}}